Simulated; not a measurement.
{"material": "amorphous Be₀.₈Si₀.₂O₁.₂ on GaN", "family": "amorphous insulators on GaN and silicon carbide", "design": {"channel": "GaN", "host": "Be", "guest": "Si", "share": 0.2, "nitrogen": 0}, "what": "one cell of amorphous Be₀.₈Si₀.₂O₁.₂", "formula": "Be52O78Si13", "method": "Quenched from the melt with the learned potential PET-MAD, which also gave the vibrations, and relaxed with its cell in r²SCAN (our DFT code). The gap with vibrations is from one snapshot, so its difference from the gap at rest is noisy. A gap is at Γ. It passes over one filled level for every 20 anions, and up to as many empty ones that are spread over fewer than ten atoms. The optical permittivity is from r²SCAN in VASP.", "check_against_measurements": {"summary": "Barriers for holes were compared with 18 photoemission values from three groups, mostly of simple oxides on GaN. A change of insulator within one group's values was 0.63 eV off, against 1.03 eV for predicting no change, but among the metal oxides alone it was hardly better than predicting no change. Barriers for electrons failed the same check (1.6 eV off, no better than no change), and oxynitrides, the interface's own dipole and the other properties are unchecked.", "properties": {"barrier for holes": {"bar": "missed, with an error in a change of 0.63 eV, where 0.5 was allowed and predicting no change gives 1.03", "least_change_taken_as_resolved": "0.65 eV"}}, "failed": {"barrier for electrons": "an error in a change of 1.63 eV, against a bar of 0.50 and 1.60 for predicting no change"}}, "known_limit": "Against 12 measured cases on GaN and SiC, ten of this method's conduction edges were within about 0.8 eV, as often high as low. MgO's was about 3 eV too low, and that of an oxide of Al and Ti 1.5 eV too high. So a change in the barrier for electrons between insulators was no better than predicting none.", "caveats": ["By our own rule, a cell is partly crystallised if its cations' strongest Bragg peak is over half a perfect crystal's. Glassy ones have 0.15 to 0.4 of it, and some lie between.", "The hybrid's gaps of these glasses can miss those of real films by about 2 eV either way. Silica's is 9.9 eV against a measured 8.9 (Afanas'ev and Stesmans, 2000), and MgO's barriers on GaN are 2.3 eV for holes and 0.1 for electrons, against a measured 1.2 and 2.8 (Supardan and colleagues, 2019)."], "quench_ps": 13.8, "partly_crystallised": false, "density_g_cm3": 2.323, "optical_permittivity_zz": 2.479, "gap_ev": {"r2scan": 5.415, "hse06": 6.571, "dielectric_dependent_pbe0": 8.86, "dielectric_dependent_pbe0_with_vibrations": 8.563}, "cations": {"Be": {"anions_around": 3.462, "median_bond_angstrom": 1.595}, "Si": {"anions_around": 4.0, "median_bond_angstrom": 1.632}}, "largest_force_left_ev_angstrom": 0.05, "structure_from_learned_potential": {"lattice_angstrom": [[11.433, 0.0, 0.0], [0.0, 11.433, 0.0], [0.0, 0.0, 11.433]], "sites_fractional": [["O", 0.724, 0.1656, 0.5966], ["O", 0.1544, 0.1943, 0.1174], ["O", 0.2804, 0.2843, 0.3077], ["Be", 0.3313, 0.9169, 0.0712], ["O", 0.0666, 0.8185, 0.2297], ["O", 0.1303, 0.4585, 0.9469], ["Be", 0.7397, 0.4702, 0.1513], ["O", 0.719, 0.9027, 0.7118], ["O", 0.4829, 0.3115, 0.4211], ["Be", 0.0196, 0.0969, 0.6741], ["O", 0.9316, 0.8783, 0.8152], ["O", 0.344, 0.677, 0.8316], ["O", 0.1673, 0.4877, 0.4005], ["Be", 0.7072, 0.9068, 0.0563], ["O", 0.8858, 0.0806, 0.9272], ["O", 0.934, 0.9354, 0.0723], ["Be", 0.3752, 0.2088, 0.4004], ["Be", 0.3903, 0.7439, 0.4946], ["Be", 0.6514, 0.3702, 0.975], ["O", 0.4611, 0.6843, 0.2308], ["O", 0.5474, 0.3122, 0.2221], ["Si", 0.5022, 0.2324, 0.1104], ["Be", 0.0378, 0.1961, 0.1934], ["Be", 0.848, 0.932, 0.7165], ["Be", 0.4096, 0.808, 0.2752], ["O", 0.6738, 0.7942, 0.1281], ["O", 0.4085, 0.7653, 0.6273], ["O", 0.7629, 0.378, 0.0583], ["Be", 0.3447, 0.604, 0.1909], ["Be", 0.7993, 0.4933, 0.6244], ["Be", 0.5872, 0.6182, 0.9077], ["O", 0.3285, 0.9092, 0.7874], ["Be", 0.6523, 0.6472, 0.7032], ["O", 0.5078, 0.6642, 0.0024], ["Be", 0.8719, 0.2977, 0.0625], ["Be", 0.7085, 0.8214, 0.2641], ["O", 0.6029, 0.4737, 0.8891], ["Si", 0.0536, 0.4513, 0.4774], ["O", 0.5609, 0.5114, 0.3662], ["Be", 0.1832, 0.2188, 0.3774], ["Be", 0.8634, 0.0728, 0.0796], ["O", 0.8839, 0.7486, 0.4826], ["O", 0.6606, 0.1378, 0.3727], ["Be", 0.8791, 0.9366, 0.9347], ["O", 0.315, 0.1814, 0.6963], ["O", 0.2577, 0.1736, 0.4787], ["Be", 0.56, 0.6828, 0.1252], ["Be", 0.0444, 0.3885, 0.8825], ["Be", 0.0444, 0.9373, 0.5688], ["O", 0.634, 0.7147, 0.8216], ["Si", 0.7578, 0.6822, 0.4777], ["O", 0.0228, 0.4244, 0.7552], ["O", 0.1296, 0.0448, 0.6225], ["O", 0.0788, 0.6187, 0.0919], ["Be", 0.6412, 0.0431, 0.1991], ["O", 0.5685, 0.954, 0.5204], ["Be", 0.2434, 0.2893, 0.1746], ["Be", 0.8396, 0.0796, 0.5436], ["O", 0.2372, 0.6646, 0.2527], ["O", 0.2874, 0.0293, 0.0186], ["O", 0.1226, 0.7201, 0.4352], ["Si", 0.526, 0.4363, 0.7693], ["O", 0.913, 0.191, 0.1366], ["Si", 0.9341, 0.8423, 0.1789], ["Si", 0.2539, 0.1625, 0.0161], ["Si", 0.2807, 0.8046, 0.8627], ["Si", 0.73, 0.2778, 0.682], ["Be", 0.6905, 0.8353, 0.8284], ["Be", 0.4753, 0.4041, 0.3014], ["O", 0.6288, 0.9373, 0.2944], ["O", 0.7756, 0.4867, 0.2754], ["O", 0.7811, 0.9674, 0.4741], ["Be", 0.983, 0.3289, 0.6659], ["Si", 0.0284, 0.7835, 0.7714], ["Be", 0.4195, 0.6647, 0.7169], ["Be", 0.4411, 0.5863, 0.3503], ["Be", 0.4238, 0.9671, 0.4582], ["O", 0.7349, 0.0292, 0.1098], ["Be", 0.9738, 0.2633, 0.4194], ["Be", 0.7503, 0.2173, 0.4607], ["O", 0.0511, 0.8075, 0.6335], ["O", 0.7714, 0.5731, 0.7257], ["O", 0.0623, 0.2164, 0.3252], ["Be", 0.5946, 0.2573, 0.3479], ["O", 0.4236, 0.0775, 0.3673], ["O", 0.9791, 0.2031, 0.7417], ["O", 0.0243, 0.5626, 0.5692], ["O", 0.3436, 0.9843, 0.5721], ["O", 0.6989, 0.7043, 0.3486], ["O", 0.4044, 0.8419, 0.4046], ["Be", 0.5824, 0.4057, 0.4532], ["O", 0.75, 0.8865, 0.9348], ["O", 0.7753, 0.5417, 0.4995], ["Be", 0.3651, 0.8875, 0.6643], ["O", 0.8382, 0.3634, 0.6387], ["Be", 0.3759, 0.6658, 0.9773], ["Be", 0.7601, 0.6815, 0.0843], ["O", 0.9413, 0.4066, 0.4001], ["Be", 0.671, 0.5751, 0.2884], ["Be", 0.6499, 0.8692, 0.6003], ["O", 0.9466, 0.3046, 0.9416], ["O", 0.358, 0.2432, 0.0944], ["O", 0.6671, 0.73, 0.5791], ["Be", 0.9486, 0.6355, 0.0483], ["O", 0.7622, 0.2398, 0.8158], ["O", 0.9773, 0.6499, 0.7813], ["O", 0.1846, 0.4181, 0.17], ["O", 0.3536, 0.6269, 0.4458], ["O", 0.8456, 0.8743, 0.2839], ["Be", 0.3224, 0.2659, 0.7972], ["Be", 0.806, 0.4384, 0.394], ["O", 0.0617, 0.3272, 0.5498], ["Be", 0.886, 0.8853, 0.4188], ["O", 0.8802, 0.1787, 0.4597], ["O", 0.569, 0.2677, 0.9956], ["O", 0.2372, 0.2311, 0.8982], ["O", 0.613, 0.3593, 0.6803], ["Be", 0.8481, 0.61, 0.8317], ["O", 0.666, 0.587, 0.1392], ["O", 0.5185, 0.5663, 0.7032], ["O", 0.1393, 0.7915, 0.855], ["Be", 0.4327, 0.0278, 0.2434], ["Be", 0.0226, 0.7067, 0.5271], ["O", 0.3061, 0.5746, 0.0572], ["O", 0.0186, 0.9234, 0.4362], ["O", 0.9217, 0.0113, 0.6349], ["Be", 0.0862, 0.8288, 0.3695], ["O", 0.8871, 0.7145, 0.1389], ["O", 0.407, 0.3731, 0.7942], ["O", 0.3147, 0.8016, 0.0009], ["Si", 0.894, 0.2019, 0.8579], ["Si", 0.6538, 0.0025, 0.4188], ["Si", 0.2632, 0.1, 0.6005], ["Si", 0.1777, 0.5123, 0.0628], ["Be", 0.2224, 0.6323, 0.3911], ["Be", 0.2476, 0.428, 0.3001], ["O", 0.3878, 0.9124, 0.1921], ["O", 0.5216, 0.0981, 0.1597], ["O", 0.8413, 0.6182, 0.9658], ["O", 0.3719, 0.4863, 0.2705], ["Be", 0.0228, 0.5446, 0.7057], ["O", 0.6992, 0.3398, 0.4265], ["Be", 0.1305, 0.7028, 0.1895]]}, "structure_after_r2scan": {"lattice_angstrom": [[11.298, -0.061, 0.004], [-0.061, 11.286, 0.165], [0.004, 0.165, 11.671]], "sites_fractional": [["O", 0.7224, 0.163, 0.6002], ["O", 0.1512, 0.1962, 0.1159], ["O", 0.2758, 0.2822, 0.304], ["Be", 0.3292, 0.9196, 0.0704], ["O", 0.0673, 0.8198, 0.2332], ["O", 0.1267, 0.464, 0.9523], ["Be", 0.7411, 0.4656, 0.1591], ["O", 0.7191, 0.9031, 0.7086], ["O", 0.4778, 0.3094, 0.417], ["Be", 0.0199, 0.0955, 0.6734], ["O", 0.9343, 0.8771, 0.8129], ["O", 0.3534, 0.68, 0.8352], ["O", 0.1662, 0.487, 0.4003], ["Be", 0.7061, 0.9043, 0.0499], ["O", 0.8908, 0.0757, 0.9295], ["O", 0.9322, 0.9295, 0.0713], ["Be", 0.3706, 0.2083, 0.3964], ["Be", 0.3869, 0.742, 0.495], ["Be", 0.6529, 0.3762, 0.9789], ["O", 0.4617, 0.6871, 0.2307], ["O", 0.5459, 0.3134, 0.2224], ["Si", 0.5005, 0.2361, 0.1122], ["Be", 0.0346, 0.1933, 0.1903], ["Be", 0.8495, 0.9308, 0.7152], ["Be", 0.3996, 0.8066, 0.2764], ["O", 0.6746, 0.7944, 0.1294], ["O", 0.4034, 0.7633, 0.6252], ["O", 0.7655, 0.3814, 0.0615], ["Be", 0.3449, 0.6063, 0.1918], ["Be", 0.8019, 0.4927, 0.6285], ["Be", 0.5883, 0.6204, 0.9075], ["O", 0.3454, 0.9142, 0.7841], ["Be", 0.6549, 0.6466, 0.7029], ["O", 0.5145, 0.6653, 0.0049], ["Be", 0.8719, 0.2965, 0.0584], ["Be", 0.7086, 0.821, 0.2636], ["O", 0.6041, 0.4758, 0.889], ["Si", 0.0566, 0.448, 0.4845], ["O", 0.5605, 0.511, 0.3643], ["Be", 0.1779, 0.2165, 0.3758], ["Be", 0.8629, 0.0682, 0.0749], ["O", 0.8871, 0.7479, 0.4802], ["O", 0.6562, 0.1385, 0.3794], ["Be", 0.8808, 0.9321, 0.9324], ["O", 0.3104, 0.1842, 0.6955], ["O", 0.2545, 0.1764, 0.4779], ["Be", 0.5617, 0.6832, 0.1275], ["Be", 0.048, 0.3885, 0.8848], ["Be", 0.0458, 0.9383, 0.5654], ["O", 0.631, 0.7148, 0.8165], ["Si", 0.7586, 0.6816, 0.4778], ["O", 0.0283, 0.4236, 0.7594], ["O", 0.13, 0.0432, 0.6225], ["O", 0.0814, 0.6273, 0.0919], ["Be", 0.6353, 0.0351, 0.1885], ["O", 0.5655, 0.9491, 0.5155], ["Be", 0.24, 0.2917, 0.1736], ["Be", 0.8363, 0.0758, 0.5422], ["O", 0.2391, 0.669, 0.2541], ["O", 0.2868, 0.0344, 0.0173], ["O", 0.127, 0.7219, 0.4367], ["Si", 0.5281, 0.4352, 0.7715], ["O", 0.9104, 0.1871, 0.1334], ["Si", 0.9339, 0.8395, 0.1813], ["Si", 0.2508, 0.1683, 0.0156], ["Si", 0.2909, 0.8099, 0.8603], ["Si", 0.7313, 0.2732, 0.6853], ["Be", 0.6886, 0.8364, 0.8247], ["Be", 0.4733, 0.4042, 0.3], ["O", 0.6281, 0.9375, 0.2919], ["O", 0.7784, 0.4821, 0.2806], ["O", 0.779, 0.9621, 0.4723], ["Be", 0.9904, 0.3282, 0.6718], ["Si", 0.0338, 0.7847, 0.7683], ["Be", 0.4231, 0.6654, 0.7185], ["Be", 0.4414, 0.587, 0.349], ["Be", 0.4177, 0.9672, 0.4551], ["O", 0.7302, 0.0273, 0.1015], ["Be", 0.9616, 0.2597, 0.4031], ["Be", 0.7427, 0.2161, 0.4679], ["O", 0.0518, 0.8077, 0.6315], ["O", 0.7766, 0.5735, 0.7275], ["O", 0.0565, 0.2129, 0.3205], ["Be", 0.5905, 0.2553, 0.3482], ["O", 0.416, 0.0775, 0.3626], ["O", 0.9834, 0.1985, 0.7452], ["O", 0.0258, 0.5618, 0.5713], ["O", 0.3451, 0.9886, 0.5707], ["O", 0.7003, 0.7028, 0.3498], ["O", 0.3955, 0.8421, 0.4033], ["Be", 0.5774, 0.4042, 0.4513], ["O", 0.7484, 0.8837, 0.9308], ["O", 0.7753, 0.5397, 0.5036], ["Be", 0.3703, 0.8895, 0.6612], ["O", 0.8416, 0.3613, 0.6435], ["Be", 0.3813, 0.6694, 0.9794], ["Be", 0.7598, 0.6807, 0.0879], ["O", 0.9424, 0.4024, 0.4088], ["Be", 0.6737, 0.5729, 0.2901], ["Be", 0.6533, 0.8699, 0.5964], ["O", 0.9456, 0.3027, 0.9395], ["O", 0.3552, 0.2499, 0.0929], ["O", 0.6698, 0.7296, 0.5778], ["Be", 0.9492, 0.64, 0.0491], ["O", 0.7632, 0.2298, 0.8158], ["O", 0.9841, 0.6487, 0.7826], ["O", 0.1795, 0.4212, 0.1713], ["O", 0.3562, 0.6236, 0.4449], ["O", 0.8465, 0.8751, 0.2832], ["Be", 0.3178, 0.2665, 0.7954], ["Be", 0.8053, 0.4375, 0.4014], ["O", 0.0731, 0.3298, 0.5632], ["Be", 0.8881, 0.8854, 0.4164], ["O", 0.8737, 0.177, 0.4574], ["O", 0.5704, 0.2713, 0.0001], ["O", 0.2316, 0.2363, 0.8976], ["O", 0.6147, 0.3563, 0.688], ["Be", 0.8524, 0.6104, 0.8337], ["O", 0.6668, 0.584, 0.1451], ["O", 0.5201, 0.5653, 0.7016], ["O", 0.1482, 0.7994, 0.8462], ["Be", 0.4247, 0.0282, 0.2428], ["Be", 0.0254, 0.7057, 0.527], ["O", 0.3078, 0.5786, 0.0603], ["O", 0.0219, 0.9269, 0.4344], ["O", 0.9212, 0.0107, 0.6308], ["Be", 0.0902, 0.8322, 0.37], ["O", 0.8867, 0.7092, 0.1444], ["O", 0.4063, 0.3721, 0.7965], ["O", 0.3207, 0.807, 0.9969], ["Si", 0.8968, 0.1979, 0.8579], ["Si", 0.6513, 0.9991, 0.4148], ["Si", 0.263, 0.1031, 0.5997], ["Si", 0.1762, 0.5175, 0.0641], ["Be", 0.2233, 0.6319, 0.3915], ["Be", 0.243, 0.4285, 0.2995], ["O", 0.3781, 0.913, 0.1924], ["O", 0.517, 0.0987, 0.16], ["O", 0.8435, 0.6251, 0.9655], ["O", 0.3697, 0.4868, 0.2704], ["Be", 0.0265, 0.5444, 0.7061], ["O", 0.6956, 0.3405, 0.4336], ["Be", 0.1317, 0.7067, 0.1912]]}, "run_times": ["r²SCAN and HSE06 on the channel's crystal in our DFT code (4 atoms): 11 s on 16 vCPUs (Intel Xeon).", "melt, quench and vibrations of the glass with PET-MAD, 6 runs (143 atoms): 2,353 to 3,556 s each on 4 vCPUs (AMD EPYC).", "r²SCAN relaxation of the glass in our DFT code, 6 runs (143 atoms): 131 to 321 s each on 16 vCPUs (AMD EPYC, Intel Xeon).", "levels of the glass in our DFT code, once with HSE06 and twice with dielectric-dependent PBE0, 6 runs (143 atoms): 154 to 404 s each on 16 vCPUs (AMD EPYC, Intel Xeon).", "melt and quench of the insulator on the channel with PET-MAD, 10 runs (320 atoms): 1,354 to 3,474 s each on 16 vCPUs (AMD EPYC).", "r²SCAN relaxation of the stack in our DFT code, 10 runs (410 atoms): 277 to 821 s each on 16 vCPUs (AMD EPYC, Intel Xeon)."]}